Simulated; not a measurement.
{"step": "Zr(N(CH3)2)* + H* → Zr* + HN(CH3)2*", "face": "ZrSi₂(021)", "about": "Part of a network of reactions for the thermal atomic layer deposition of ZrSi2 on itself. The slab was cut from the crystal at rev-vdW-DF2's lattice (a = 3.698, b = 14.789, c = 3.674 Å), and is 8.9 Å thick, with its lowest 56% of atoms held and Si outermost. In rev-vdW-DF2 it had the lowest surface energy, by only 2.8%, of 36 endings of 9 low-index faces that aren't polar, each in its smallest cell, at chemical potentials midway between those of the film's equilibria with its two neighbouring solids. In rev-vdW-DF2's tests of this slab with Cl, CO and an adatom, a finer k-mesh than the energies' moved an energy of adsorption by up to 0.02 eV (1.3%), a wider cell (where the site was the same) by 0.03 eV (2.3%), and more held layers by 0.10 eV (7.1%), where the percentages are of those energies' mean size. By rev-vdW-DF2's static energies this ending would take up more Si even at the film's Si-poor limit, so a lone fragment here binds to a face that would probably be partly covered.", "method": "Plane-wave PAW DFT in our DFT code. rev-vdW-DF2 made the structures and vibrations, from starts that learned potentials proposed, and r²SCAN+rVV10, optB88-vdW and RPBE are single points on those structures. optB88-vdW is close kin to rev-vdW-DF2, so their agreement shows little, and RPBE has no dispersion, so it binds large fragments too weakly. A star marks what is adsorbed. Each fragment is alone in its cell on a clean face, where a film that grows is crowded and rough. Energies are electronic, with no zero-point energy unless they say so. The slab is Zr18Si36, with its lowest 30 atoms held, in a cell of 0.92 nm² by 27.5 Å, with a dipole correction. Its k-mesh is 2×2 shifted for structures and 3×3 for energies, which are extrapolated from a Gaussian smearing of 0.2 eV. Each energy had a search for lower electronic states. rev-vdW-DF2's also tested for a magnet, and the other methods have spin only where it found one. Wavenumbers are with the slab held still, so by the reduced mass the stretch of a bond to one of its atoms is too low, by up to about half where that atom is much the lighter. Reactants and products are each at their lowest found, and apart, from runs that aren't among those timed here. Atoms count as bonded within 1.22 times the sum of their covalent radii plus 0.1 Å, and hollows of different stacking aren't told apart.", "search": "The learned potential PET-MAD began 18 scans and 40 guesses with the bonds half made, and refined the lowest, which it also tried at 24 other places. Another learned potential climbed from 32 copies of the lowest tops. DFT tried 1 of the lowest paths, and a lower one may exist. Moves between sites and conformers are taken to be faster than the step. One calculator jumped between all these structures, which is the likely cause of any warning on its trajectory's energy.", "known_errors": ["Against 15 barriers of small molecules on Ru, Rh, Ir and NiAl, derived from measurements (three are those of functionals that match molecular beams, one of them RPBE), the mean absolute error was 0.41 eV (46% of the mean size) in rev-vdW-DF2, 0.50 (55%) in r²SCAN+rVV10, 0.35 (39%) in optB88-vdW and 0.16 (18%) in RPBE. On average rev-vdW-DF2 put the 7 from the gas 0.56 eV (77%) too low, the 5 splittings on the surface 0.29 eV (31%) too low and the 3 recombinations 0.28 eV (22%) too high. In rev-vdW-DF2, 29 differences between them of over 0.2 eV (0.87 on average) were 58% off, and 86% had the right sign. So rev-vdW-DF2 missed our pass mark (0.2 eV and 25%, with differences under 50% off and 85% right in sign). RPBE met it. Trends between faces are barely tested. No measured case had a halogen, a precursor or a large ligand, or was on Mo or a silicide.", "In all 26 whole reactions that were checked against tabulated enthalpies (of metal halides, carbonyls and RuO₄), all four methods put the way from the gaseous precursor to the film too far uphill, by a mean 1.6 to 1.9 eV a molecule (47% to 57% of the mean size). Their spread doesn't show this error, and how it's shared among the steps is unknown.", "A random 162 steps were searched again on PET-MAD alone, about three times as hard and from another seed. In rev-vdW-DF2 its top was over 0.1 eV lower (about 14% of a typical barrier) in 24, and that much higher in 11. Only 10 of the lower ones were converged saddles that lead to the products, and those were at most 0.5 eV lower.", "As a test of the program alone, VASP made r²SCAN+rVV10 single points on the same structures for 1099 steps of smaller fragments without spin. Its barriers differed from our DFT code's by a mean 0.004 eV (0.6% of their mean size), and by at most 0.03."], "outcome": "The top is a saddle that was converged on DFT's forces, with a negative curvature along its mode. DFT relaxations from its two sides gave the structures before and after it. Those could stop at 0.05 eV/Å, so either may be a shelf and no true minimum.", "top_above_the_reactants_eV": {"r²SCAN+rVV10": 2.26, "optB88-vdW": 2.25, "RPBE": 2.51}, "reaction_energy_eV": {"rev-vdW-DF2": 0.98, "r²SCAN+rVV10": 0.98, "optB88-vdW": 1.07, "RPBE": 1.29, "range": "0.31 eV, 29% of their mean size (0.09 eV without RPBE)", "signs": "agree"}, "rates": {"about": "By transition-state theory, at kT/h over the highest in free energy of the top and the two sides, with no tunnelling, diffusion or count of equivalent paths. Where two fragments meet, a constant is per site, and is to be multiplied by both coverages. The adsorbate's atoms vibrate harmonically on a rigid slab, with imaginary modes and those under 50 cm⁻¹ raised to that, which understates the entropy of what is loosely bound.", "°C": [200, 300, 400], "forward": {"rev-vdW-DF2_zero_point_change_to_the_top_eV": -0.06, "rev-vdW-DF2_prefactor_over_the_top_at_300_°C_per_s": "5.3e+11", "log10_rate_constant_per_s": {"rev-vdW-DF2": [-10.6, -6.7, -3.9], "r²SCAN+rVV10": [-11.7, -7.6, -4.7], "optB88-vdW": [-11.6, -7.5, -4.6], "RPBE": [-14.3, -9.8, -6.5], "range": [3.7, 3.1, 2.6], "range_without_RPBE": [1.1, 0.9, 0.8]}}, "backward": {"rev-vdW-DF2_zero_point_change_to_the_top_eV": -0.25, "rev-vdW-DF2_prefactor_over_the_top_at_300_°C_per_s": "6.6e+12", "log10_rate_constant_per_s": {"rev-vdW-DF2": [2.9, 4.7, 6.0], "r²SCAN+rVV10": [1.9, 3.8, 5.3], "optB88-vdW": [2.9, 4.7, 6.0], "RPBE": [2.5, 4.4, 5.7], "range": [1.0, 0.9, 0.7], "range_without_RPBE": [1.0, 0.9, 0.7]}}}, "in_rev-vdW-DF2": {"apart": {"Zr(N(CH3)2)*": "Zr to 4 Si and 2 Zr", "H*": "H to 1 Si and 1 Zr", "Zr*": "Zr to 4 Si and 3 Zr", "HN(CH3)2*": "N to 1 Si"}, "along_the_path": {"before": {"eV_against_the_top_on_the_structures_mesh": -1.25, "parting_Zr1–N6_Å": 2.31, "forming_N6–H11_Å": 4.07, "bonded": "Zr to 4 Si and 2 Zr; N to 1 Si; H to 1 Si and 2 Zr"}, "top": {"eV_against_the_top_on_the_structures_mesh": 0.0, "parting_Zr1–N6_Å": 4.34, "forming_N6–H11_Å": 1.57, "bonded": "Zr to 4 Si and 3 Zr; N to 1 Si; H to 1 Si"}, "after": {"eV_against_the_top_on_the_structures_mesh": -0.88, "parting_Zr1–N6_Å": 4.18, "forming_N6–H11_Å": 1.03, "bonded": "Zr to 4 Si and 3 Zr; N to 1 Si"}}, "at_the_top": {"bonds_to_the_slab_Å": {"Zr1–Si(s)": [2.58, 2.58, 2.7, 2.9], "Zr1–Zr(s)": [3.02, 3.03, 3.75], "N6–Si(s)": [1.88], "H11–Si(s)": [1.78]}, "own_bonds_Å": {"C2–N6": 1.47, "N6–C7": 1.47}, "bader_charge_e": 0.25, "bader_charges_e": {"Zr1": 1.01, "C2": 0.3, "N6": -1.28, "C7": 0.3}, "work_function_eV": {"clean": 4.95, "with_it": 3.47}, "d_band_centre_of_the_bonded_atoms_when_clean_eV": 1.3, "largest_move_of_a_slab_atom_Å": 0.43, "wavenumbers_cm-1": "1014i 79 96 111 140 170 171 178 192 252 254 408 503 718 859 883 1017 1066 1114 1124 1194 1379 1394 1407 1424 1425 1443 2882 2892 2943 2952 2970 2990", "structure_Å": "Zr1 0.00 0.00 0.64; C2 -2.81 3.38 2.44; H3 -2.32 2.81 3.25; H4 -2.06 4.00 1.93; H5 -3.58 4.04 2.88; N6 -3.46 2.48 1.48; C7 -4.46 1.65 2.18; H8 -5.14 2.30 2.75; H9 -3.97 0.93 2.86; H10 -5.06 1.07 1.46; H11 -4.42 3.28 0.53; Si(s) 0.39 -0.27 -2.02; Zr(s) 2.68 -1.81 -1.25; Zr(s) -2.30 -0.81 -1.15; Zr(s) -0.12 2.43 -1.16; Si(s) 0.00 -2.39 -0.33; Si(s) 2.21 0.90 -0.34; Si(s) -2.37 1.61 0.21; Si(s) -5.80 3.93 -0.37"}}, "run_times": ["a search for a fragment's poses with the learned potential PET-MAD (64 atoms): 673 s on 16 vCPUs (Intel Xeon).", "a search for a step's saddles with the learned potential PET-MAD (65 atoms): 1,353 s on 16 vCPUs (AMD EPYC).", "rev-vdW-DF2 search for a saddle and its ends in our DFT code, with the learned potential PET-MAD choosing the steps (65 atoms): 345 s on 16 vCPUs (AMD EPYC).", "rev-vdW-DF2 relaxation of a slab in our DFT code (54 atoms): 18 s on 16 vCPUs (AMD EPYC).", "rev-vdW-DF2 single point on a slab in our DFT code, with a search for lower electronic states, 3 runs (54 to 65 atoms): 10 to 456 s each on 16 vCPUs (AMD EPYC, Intel Xeon).", "r²SCAN+rVV10 single point on a slab in our DFT code, with a search for lower electronic states, 2 runs (54 to 65 atoms): 99 to 227 s each on 16 vCPUs (Intel Xeon).", "optB88-vdW single point on a slab in our DFT code, with a search for lower electronic states, 2 runs (54 to 65 atoms): 66 to 75 s each on 16 vCPUs (Intel Xeon).", "RPBE single point on a slab in our DFT code, with a search for lower electronic states, 2 runs (54 to 65 atoms): 34 to 42 s each on 16 vCPUs (AMD EPYC, Intel Xeon).", "searches for saddles and their ends with a learned potential, and not DFT (65 atoms): 44 s on one shared H100.", "rev-vdW-DF2 force constants of an adsorbate by finite differences in our DFT code, 2 runs (65 atoms): 507 to 774 s each on 16 vCPUs (AMD EPYC, Intel Xeon)."]}